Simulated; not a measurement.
{"formula": "Rb4GaBr5", "space_group": "I4", "property": "Bader charges", "method": {"name": "r²SCAN+rVV10, with Bader's analysis of the density", "program": "our DFT code", "known_error": "In our tests on over 100 crystals, our DFT code's and VASP's mean charges of an element differed by 0.01 e in the median, and by about 0.3 e at most, in perchlorates, where our DFT code's match a calculation with all the electrons."}, "notes": ["Sites are numbered by element in the order of the structure's list, and are given only where an element's atoms differ by 0.05 e or more.", "A Bader charge is not an oxidation state: in a salt it's usually smaller, and in an alloy it also counts how the atoms share the space.", "Our own script averages the atoms' charges, and gives any maximum of the density on a bond between two like atoms of a non-metal or metalloid to those atoms.", "The remaining notes are on the crystal's structure and ground state.", "The gap of a halide in r²SCAN+rVV10 is typically 25 to 35% too narrow, by our tests."], "structure": {"cell": {"a": 10.597, "c": 6.799}, "sites": [["Rb", "8c", 0.0966, 0.2971, 0], ["Ga", "2a", 0, 0, 0.5104], ["Br", "2a", 0, 0, 0.1099], ["Br", "8c", 0.0952, 0.2894, 0.5003]], "relaxed_in": "r²SCAN+rVV10", "starting_structure": "a calculated one from the Alexandria database"}, "values": {"mean_charges_e": {"Rb": 0.84, "Ga": 0.64, "Br": -0.8}, "charges_of_unlike_sites_e": {"Br1": -0.74, "Br2": -0.81}, "mean_basin_volumes_Å3": {"Rb": 29.3, "Ga": 28.9, "Br": 46.1}}, "ground_state": {"method": "r²SCAN+rVV10", "program": "our DFT code", "energy_above_hull_meV_per_atom": 63, "magnetic_order": "none"}, "run_times": {"this_property": ["Our DFT code, r²SCAN+rVV10 single point with Bader charges (10 atoms, 96 k-points): 33 s on 4 vCPUs (Intel Xeon)."]}}